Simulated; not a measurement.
{"formula": "CaP2", "space_group": "P2_1/c", "property": "Seebeck coefficient against doping and temperature", "of": {"carriers": "holes"}, "method": {"name": "Boltzmann equation at a constant relaxation time, on r²SCAN's bands with spin–orbit coupling", "program": "The DFT code and BoltzTraP2 26.3.1", "known_error": "In our only tests with gaps over 1 eV in r²SCAN, on three oxides and TiCoSb, whose gaps reach 2.2 eV, it fell short of all 14 measured coefficients, typically by a third. Our checks add no k-points between the lines that a note describes, so a value can occasionally be off by several times what they show, above all where many bands cross near an edge, as in a supercell."}, "notes": ["Each mass is that of one parabolic band with as many holes and the same conductivity or Seebeck coefficient. Those are of the holes alone, and count the undoped crystal's own among them.", "The values without an axis are for grains of all orientations side by side. In so low a symmetry the axes are the conductivity's principal ones, which are found anew at each doping and temperature.", "While one sign of carrier conducts, the coefficient depends on how the relaxation time changes with energy, and not on its length. The second set of values has scattering in proportion to the density of states, which in doped crystals missed measurements by more, nearly always falling short, and sometimes had the wrong sign.", "The highest power factor is sought among the dopings of 10¹⁷ to 10²¹ per cm³ that give the coefficient the carriers' own sign, and leave the Fermi level within 0.5 eV of the gap.", "Doping only moves the Fermi level in the static crystal's bands, which is crude at 10²¹ per cm³. Phonon drag and polarons are left out, and whether the crystal can be so doped or so heated isn't calculated."], "caution": "Some of these results are doubtful; see the notes after them.", "structure": {"cell": {"a": 5.895, "b": 11.537, "c": 7.35, "beta": 127.43}, "sites": [["Ca", "2a", 0, 0, 0], ["Ca", "4e", 0.3135, 0.1687, 0.6988], ["P", "4e", 0.1413, 0.6832, 0.3182], ["P", "4e", 0.2575, 0.6336, 0.9072], ["P", "4e", 0.4306, 0.5973, 0.2666]], "relaxed_in": "r²SCAN", "starting_structure": "a guess, made by putting other elements into another crystal's structure, and relaxing or resizing it with learned potentials"}, "values": {"net_doping_per_cm3": [1e+18, 1e+19, 1e+20, 1e+21], "seebeck_coefficient_microvolt_per_K": {"300 K": [479, 283, 110, 33], "600 K": [569, 372, 186, 70], "900 K": [573, 436, 246, 106]}, "seebeck_coefficient_with_scattering_by_density_of_states_microvolt_per_K": {"300 K": [435, 241, 71, -18], "600 K": [513, 316, 127, -14], "900 K": [541, 365, 172, 10]}, "seebeck_coefficient_by_axis_microvolt_per_K": {"best conducting": {"300 K": [476, 281, 109, 28], "600 K": [566, 369, 182, 58], "900 K": [577, 428, 238, 92]}, "second": {"300 K": [480, 284, 108, 32], "600 K": [566, 368, 181, 72], "900 K": [583, 433, 243, 110]}, "third": {"300 K": [495, 299, 124, 54], "600 K": [596, 399, 214, 102], "900 K": [537, 474, 285, 138]}}, "conductivity_over_relaxation_time_1e18_per_ohm_m_s": {"300 K": [0.038, 0.38, 3.5, 20], "600 K": [0.033, 0.33, 3.0, 18], "900 K": [0.029, 0.26, 2.5, 16]}, "conductivity_over_relaxation_time_by_axis_1e18_per_ohm_m_s": {"best conducting": {"300 K": [0.067, 0.67, 6.1, 33], "600 K": [0.057, 0.57, 5.3, 30], "900 K": [0.048, 0.45, 4.2, 26]}, "second": {"300 K": [0.035, 0.35, 3.3, 16], "600 K": [0.03, 0.3, 2.8, 16], "900 K": [0.026, 0.24, 2.2, 14]}, "third": {"300 K": [0.011, 0.11, 1.2, 10], "600 K": [0.011, 0.11, 1.1, 9.9], "900 K": [0.012, 0.11, 1.0, 8.9]}}, "undoped_seebeck_coefficient_microvolt_per_K": {"600 K": 72, "900 K": 22}, "undoped_seebeck_coefficient_with_scattering_by_density_of_states_microvolt_per_K": {"600 K": 537, "900 K": 364}, "undoped_seebeck_coefficient_by_axis_microvolt_per_K": {"best conducting": {"600 K": 187, "900 K": 99}, "second": {"600 K": 208, "900 K": null}, "third": {"600 K": -431, "900 K": -298}}, "undoped_conductivity_over_relaxation_time_1e18_per_ohm_m_s": {"600 K": 0.00018, "900 K": 0.011}, "undoped_conductivity_over_relaxation_time_by_axis_1e18_per_ohm_m_s": {"best conducting": {"600 K": 0.00028, "900 K": 0.016}, "second": {"600 K": 0.00015, "900 K": 0.0085}, "third": {"600 K": 0.0001, "900 K": 0.0068}}, "undoped_carriers_of_each_sign_per_cm3": {"600 K": 3000000000000000.0, "900 K": 2.2e+17}, "fermi_level_below_the_valence_band_top_eV": {"300 K": [-0.08, -0.02, 0.07, 0.3], "600 K": [-0.22, -0.1, 0.04, 0.27], "900 K": [-0.39, -0.21, -0.02, 0.24]}, "conductivity_mass_in_electron_masses": {"300 K": [0.74, 0.75, 0.8, 1.4], "600 K": [0.86, 0.86, 0.92, 1.5], "900 K": [1.1, 1.1, 1.1, 1.7]}, "seebeck_mass_in_electron_masses": {"300 K": [0.89, 0.89, 0.87, 1.1], "600 K": [0.9, 0.9, 0.91, 1.2], "900 K": [0.99, 0.99, 1.0, 1.3]}, "highest_power_factor_over_relaxation_time_1e10_W_per_m_K2_s": {"300 K": 4.5, "600 K": 11, "900 K": 19}, "doping_at_that_power_factor_per_cm3": {"300 K": 6e+19, "600 K": 2e+20, "900 K": 5e+20}, "seebeck_coefficient_at_that_power_factor_microvolt_per_K": {"300 K": 148, "600 K": 148, "900 K": 142}, "gap_of_these_bands_eV": 1.09}, "ground_state": {"method": "r²SCAN", "program": "dft", "energy_above_hull_meV_per_atom": 45, "magnetic_order": "none"}, "notes_on_the_results": {"notes": ["The undoped crystal's own electrons and holes change the coefficient by 10 μV/K or more up to 10¹⁸ per cm³ at 900 K, and the second set's often at heavier doping and lower temperature too. Those values hang on the gap, and on giving electrons and holes the same relaxation time. r²SCAN usually makes a gap too narrow. HSE06 gives these bands a gap of 1.52 eV.", "The bands have a gap of 1.09 eV, against a gap of 1.09 eV without spin–orbit coupling.", "Within 0.3 eV of their top, the valence bands have maxima at the zone-boundary point k = (0.5, 0, 0) (one valley). Here k is in the reciprocal axes of the conventional cell. Valleys with a barrier of under 15 meV between them count as one. Where two bands cross, the interpolation can make the crossing look like a valley.", "The sums count the calculated bands' states within 1.2 eV of the band edges, with BoltzTraP2's limit on the Fermi function's argument (fd._FD_XMAX) set to 60. For the second set, our script finds the mean squared velocity at each energy in bins of 0.005 meV, on up to eight randomly shifted k-meshes.", "BoltzTraP2 interpolated the bands from 1,260 k-points that symmetry leaves distinct, and misses further points near the edges by about 3 meV. The crystal's lattice planes lie up to 11.5 Å apart, so each k-point near a band edge was put on a line of 16 across the zone, at right angles to those planes. As a check, the sums were repeated with lines of half as many, and with a Fourier series that is smoother from one line to the next, each time with other random shifts. That changes the given tables of Seebeck coefficients and conductivities by 4% or less, with a coefficient's size taken as at least 86 μV/K and at most 500. Any that it changes by over 5%, or doesn't give, is null, as is an axis's coefficient wherever its conductivity is. So is any mass or power factor that rests on one, or itself changes by over 10%, or whose best doping isn't settled.", "The undoped values hang on the gap, and the coefficient above all on the assumption that electrons and holes have the same relaxation time. At 600 K they hold only for a perfect crystal, since a real one's defects can outnumber so few carriers. At 300 K so few carriers cross the gap that they aren't given.", "The remaining notes are on the crystal's structure and ground state.", "Learned potentials relaxed some other structures of this formula and put them higher, and DFT didn't calculate them, so one may still be lower.", "At its size, the gap in r²SCAN is typically 20 to 40% too narrow, by our tests, and can be under half the real one."]}, "run_times": {"this_property": ["r²SCAN+SOC single point with band energies, 3 runs (18 atoms, 24 k-points): from 36 s (bands at 39 k-points) to 2.0 min (bands at 175 k-points) on 16 vCPUs (Intel Xeon), summing to 4.3 min.", "r²SCAN+SOC single point with band energies, 4 runs (18 atoms, 24 k-points): from 3.5 min (bands at 243 k-points) to 8.8 min (bands at 242 k-points) on 16 vCPUs (Intel Xeon), summing to 21 min.", "BoltzTraP2, band interpolation and Boltzmann transport, 3 runs (18 atoms, 14 bands): from 17 s (665 irreducible k-points) to 34 s (1,260 irreducible k-points) on 4 vCPUs (AMD EPYC), summing to 84 s.", "BoltzTraP2, band interpolation and search for valleys (18 atoms, 14 bands, 297 irreducible k-points): 4 s on 4 vCPUs (AMD EPYC).", "Together these used 7.0 vCPU-hours."]}}